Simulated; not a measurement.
{"formula": "TlAcSe2", "space_group": "R-3m", "property": "spin–orbit splittings at the band edges", "method": {"name": "r²SCAN with spin–orbit coupling", "program": "dft", "known_error": "In our tests on 11 semiconductors with no atom heavier than tellurium, r²SCAN's split-off energies were typically 5% under the measured ones (in Carrier and Wei, arXiv:cond-mat/0403409), while its gaps are usually too narrow, and its spin splittings have had only one test against measurement (Sakano et al., arXiv:1205.3005)."}, "notes": ["The bands, and so the gap, were made self-consistent with spin–orbit coupling, with no atom moved.", "The crystal has an inversion, which with time reversal keeps every level twofold, so no band's spins are split.", "Coordinates of k are in the reciprocal axes of the conventional cell.", "The remaining notes are on the crystal's structure and ground state.", "The gap in r²SCAN+rVV10 is typically 20 to 30% too narrow, by our tests."], "structure": {"cell": {"a": 4.541, "c": 22.724}, "sites": [["Tl", "3a", 0, 0, 0], ["Ac", "3b", 0, 0, 0.5], ["Se", "6c", 0, 0, 0.2406]], "relaxed_in": "r²SCAN+rVV10", "starting_structure": "a calculated one from the Alexandria database"}, "values": {"r²SCAN_gap_without_the_coupling_eV": 2.17, "r²SCAN_gap_with_the_coupling_eV": 2.08, "valence_top_at": "zone-boundary point k = (0, 0, 1.5)", "conduction_bottom_at": "zone-boundary point k = (0, 0, 1.5)", "valence_spin_splitting_meV": 0, "valence_spin_splitting_coefficient_α_eV_Å": 0, "conduction_spin_splitting_meV": 0, "conduction_spin_splitting_coefficient_α_eV_Å": 0}, "ground_state": {"method": "r²SCAN+rVV10", "program": "dft", "energy_above_hull_meV_per_atom": 30, "magnetic_order": "none"}, "notes_on_the_results": {"notes": ["Without the coupling, neither edge is a threefold level that lies clear of the other bands, so no split-off energy is given."]}, "run_times": {"this_property": ["r²SCAN single point, 2 runs (4 atoms): 7 s (64 k-points) and 13 s (256 k-points) on 4 vCPUs (Intel Xeon).", "r²SCAN single point with band energies, 2 runs (4 atoms, 64 k-points): 7 s (bands at 8 k-points) and 13 s (bands at 50 k-points) on 4 vCPUs (Intel Xeon).", "r²SCAN+SOC single point with band energies (4 atoms, 64 k-points, with a search for the band edges over many further k-points): 45 s on 16 vCPUs (Intel Xeon).", "Together these used 15 vCPU-minutes."]}}